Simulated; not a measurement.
{"formula": "KNaO", "space_group": "P4/nmm", "property": "lattice thermal conductivity", "of": {"temperature_K": 600}, "method": {"name": "the phonons' Boltzmann equation with three-phonon, four-phonon and isotope scattering, and wave-like tunnelling between branches, on forces from r²SCAN", "program": "The DFT code, phono3py 4.13 and FourPhonon 1.3, with our own scripts for the force constants", "known_error": "In our tests near 300 K, some in PBEsol, crystals that were too anharmonic for this method or had imaginary modes came out at 0.3 to 4 times the measured value."}, "notes": ["The crystal is taken as perfectly ordered, and any mixing of its elements on one kind of site, as in a solid solution, would usually lower the conductivity, and greatly if their masses differ widely.", "Wavevectors q are in the reciprocal axes of the conventional cell.", "The remaining notes are on the crystal's structure and ground state.", "The gap in r²SCAN is typically 20 to 30% too narrow, by our tests."], "caution": "Some of these results are doubtful; see the notes after them.", "values": {"conductivity_W_per_m_K": null}, "structure": {"origin_choice": 2, "cell": {"a": 3.966, "c": 6.175}, "sites": [["K", "2c", 0.25, 0.25, 0.365], ["Na", "2a", 0.75, 0.25, 0], ["O", "2c", 0.25, 0.25, 0.7937]], "relaxed_in": "r²SCAN", "starting_structure": "a calculated one from the Materials Project"}, "ground_state": {"method": "r²SCAN", "program": "dft", "energy_above_hull_meV_per_atom": 2, "magnetic_order": "none"}, "notes_on_the_results": {"notes": ["The conductivity isn't settled, since in displacements as large as thermal motion's at 600 K the cubic forces are 30.7% of the harmonic ones, and we trust force constants of the lattice at rest only up to 30%. The fitted force constants give no imaginary phonon.", "Its phonons' widths are on average 15.3% of their frequencies, counting none as over 100%, where we trust this perturbation theory only up to 8%. Without four-phonon scattering, whose calculated rates are unsure once they are so high, the mean width would be 7.8%. The solution itself came to 1.14 W/(m K), as a mean over directions. That and the figures below may be far off, and count as no values. In our tests, crystals that were too anharmonic mostly came out at 0.4 to 0.9 times their measured conductivities, but CuI at 4 times. The force constants were fitted to the forces in 108 randomly displaced supercells, with Born charges found by perturbation theory with r²SCAN.", "By direction, the solution came to 1.28 W/(m K) in the plane of a and b, and 0.85 along c.", "The heat capacity is 2.50 MJ/(m³ K). In displacements as large as classical thermal motion's, the cubic forces are 31% of the harmonic ones. The strongest bonds set that figure, which says little of a loosely held atom. Over all the modes, most of which carry little heat, the phonons' widths are on average 15.3% of their frequencies, and would be 7.8% without four-phonon scattering. Four-phonon collisions make 42% of the scattering of those that carry the heat.", "Half of the heat is carried by phonons below 138 cm⁻¹, and nine tenths below 311, in a spectrum that reaches 430. Half is carried by free paths of over 0.66 nm, in modes that hold 10% of the heat capacity. Half is carried by phonons that are faster than 2.4 km/s, and half by those that live longer than 0.29 ps. These medians follow whichever modes still carry the heat, so more scattering can raise them.", "By frequency, in steps of 50 cm⁻¹ from zero, the shares of the heat are 25, 15, 14, 15, 13, 7 and 7%, with 4% above 350. By branch, counted from the lowest at each wavevector, the first 6 carry 10, 15, 14, 4, 5 and 3%, and the other 12 together 48%.", "These are the 8 modes with the largest shares of the heat on this mesh of 2,025 wavevectors, each with its number of equivalent wavevectors, its frequency, speed and lifetime, and their joint share: branch 3 at q = (1/15, 0, 0), ×4, 30 cm⁻¹, 5.3 km/s, 3.7 ps, 2.2%; branch 2 at q = (1/15, 0, 0), ×4, 16 cm⁻¹, 2.8 km/s, 12 ps, 2.1%; branch 2 at q = (1/15, 0, 1/9), ×8, 23 cm⁻¹, 2.7 km/s, 6.5 ps, 1.8%; branch 3 at q = (0, 0, 1/9), ×2, 31 cm⁻¹, 5.2 km/s, 4.8 ps, 1.5%; branch 3 at q = (1/15, 0, 1/9), ×8, 41 cm⁻¹, 4.9 km/s, 1.4 ps, 1.3%; branch 1 at q = (1/15, 0, 0), ×4, 13 cm⁻¹, 2.5 km/s, 9.5 ps, 1.3%; branch 1 at q = (1/15, 0, 1/9), ×8, 21 cm⁻¹, 2.6 km/s, 4.4 ps, 1.1%; branch 3 at q = (1/15, 1/15, 0), ×4, 39 cm⁻¹, 4.7 km/s, 2.3 ps, 1.0%. The modes nearest Γ also stand for the longer waves that the mesh misses, so their shares, and those of the lowest frequencies, depend on the mesh. The four-phonon rates are sampled at random, so the lifetime and share of a mode that is scattered mostly that way can be far off.", "It would be 60% higher without four-phonon scattering, the same with one isotope of each element, and the same by relaxation times. Tunnelling between modes gives 39% of it, or 0.44 W/(m K), which is left out of the shares of the heat above. Our own correction for the longest sound waves, which phono3py's mesh samples poorly, gives 4% of the conductivity. In grains of 100 nm, whose walls scatter every phonon, it is 1.11 W/(m K), or 97% as much. That includes 0.44 W/(m K) of tunnelling, which was calculated again with the walls' scattering added to the modes' widths. Of the heat in those grains, tunnelling aside, half is carried below 143 cm⁻¹ and nine tenths below 318, and the lowest three branches carry 37%. With tunnelling, the conductivity within such a grain is 1.25 W/(m K) along a, 1.25 along b and 0.83 along c. Tunnelling isn't calculated again for the mean values without four-phonon scattering and with one isotope of each element, but is held at 0.44 W/(m K).", "By the fitted force constants, the lowest optical mode at Γ is 87 cm⁻¹, moving the atoms mostly perpendicular to c, with 50% of its kinetic energy on K, 29% on Na and 21% on O; and the lowest mode of the waves that double the cell, at M, is 19 cm⁻¹, moving the atoms mostly perpendicular to c, with 86% of its kinetic energy on K and 12% on Na. Under 40 cm⁻¹ the fit can be off by tens of cm⁻¹, and can hide a weak instability. A mode can be low because its atoms are heavy, so these shares needn't show which atom is held most loosely.", "At 600 K its phonons are strongly damped. Heat then also shifts their frequencies, which is left out, and can change the value by a third or more.", "A separate calculation of its harmonic spectrum, by frozen waves, found no imaginary mode at its own wavevectors."]}, "run_times": {"this_property": ["Drawing of randomly displaced supercells: 1 s on 4 vCPUs (AMD EPYC).", "r²SCAN single point, 112 runs: from 4 s (18 atoms, 12 k-points) to 21 s (30 atoms, 12 k-points) on 4 vCPUs, summing to 16 min.", "r²SCAN DFPT permittivity and Born charges with their ground state (6 atoms, 96 k-points, further k-points of its own for the field's response): 13 s on 4 vCPUs (AMD EPYC).", "phono3py and FourPhonon, phonon Boltzmann transport with three-phonon scattering and randomly sampled four-phonon processes, after a fit of force constants to given forces (6 atoms, 2,025 three-phonon q-points): 4.2 min on 16 vCPUs (AMD EPYC).", "Together these used 2.2 vCPU-hours."]}}